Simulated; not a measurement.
{"formula": "Zr3IrAl3", "space_group": "Cmcm", "property": "plasma frequency and Fermi velocity", "method": {"name": "r²SCAN", "program": "The DFT code and BoltzTraP2 26.3.1", "known_error": "In our tests on 28 metals, its plasma frequencies missed the measured ones by 13% in the median and were mostly too high, most of all in the magnets Fe and FeSn, at 1.7 and 2.6 times the measured."}, "notes": ["BoltzTraP2 interpolated the bands from 412 irreducible k-points. The sums over the Fermi surface are at 300 K, without spin–orbit coupling. The plasma frequency is Drude's, unscreened. All electrons are taken to have one mean free path λ, which isn't calculated. Correlations that make electrons heavier are left out."], "values": {"plasma_frequency_eV": 3.87, "rms_fermi_velocity_1e5_m_per_s": 4.35, "resistivity_times_mean_free_path_1e-16_ohm_m2": 15.6, "lowest_plasma_frequency_eV": 2.42, "highest_plasma_frequency_eV": 5.63, "resistivity_times_mean_free_path_along_best_axis_1e-16_ohm_m2": 7.71, "resistivity_times_mean_free_path_along_worst_axis_1e-16_ohm_m2": 36.2}, "structure": {"cell": {"a": 3.46, "b": 10.677, "c": 14.095}, "sites": [["Zr", "4c", 0, 0.0036, 0.25], ["Zr", "8f", 0, 0.3113, 0.5919], ["Ir", "4a", 0, 0, 0], ["Al", "4c", 0, 0.2693, 0.25], ["Al", "8f", 0, 0.4093, 0.1028]], "relaxed_in": "r²SCAN", "starting_structure": "a calculated one from the Alexandria database"}, "ground_state": {"method": "r²SCAN", "program": "dft", "energy_above_hull_meV_per_atom": 116, "magnetic_order": "none"}, "notes_on_the_results": {"notes": ["The plasma frequency is 5.63 eV along a, 2.72 along b and 2.42 along c, with a root mean square of 3.87. On their own k-mesh, these sums have 0.56 states per eV and atom at the Fermi level.", "The resistivity times λ is 7.71 × 10⁻¹⁶ Ω m² along a, 28.4 along b and 36.2 along c, with a harmonic mean of 15.6."]}, "run_times": {"this_property": ["r²SCAN single point with band energies, 5 runs (14 atoms, 192 k-points): from 7 s (bands at 72 k-points) to 46 s (bands at 320 k-points) on 16 vCPUs, summing to 1.9 min.", "BoltzTraP2, band interpolation and Boltzmann transport, 3 runs (14 atoms): from 6 s (11 bands, 72 irreducible k-points) to 8 s (12 bands, 412 irreducible k-points) on 4 vCPUs (AMD EPYC), summing to 21 s.", "Together these used 31 vCPU-minutes."]}}